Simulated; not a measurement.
{"formula": "Sc2Hf5Zr4", "space_group": "C2/m", "property": "Bader charges", "method": {"name": "r²SCAN, with Bader's analysis of the density", "program": "our DFT code", "known_error": "In our tests on over 100 crystals, our DFT code's and VASP's mean charges of an element differed by 0.01 e in the median, and by about 0.3 e at most, in perchlorates, where our DFT code's match a calculation with all the electrons."}, "notes": ["Sites are numbered by element in the order of the structure's list, and are given only where an element's atoms differ by 0.05 e or more.", "A Bader charge is not an oxidation state: in a salt it's usually smaller, and in an alloy it also counts how the atoms share the space.", "Our own script averages the atoms' charges, and gives any maximum of the density on a bond between two like atoms of a non-metal or metalloid to those atoms.", "Electrons between the atoms, as in an electride, count as an atom's unless the density has a maximum there.", "The values leave out spin–orbit coupling."], "structure": {"cell": {"a": 16.311, "b": 4.505, "c": 7.154, "beta": 105.49}, "sites": [["Sc", "4i", 0.0926, 0, 0.4518], ["Hf", "2a", 0, 0, 0], ["Hf", "4i", 0.2697, 0, 0.3646], ["Hf", "4i", 0.3635, 0, 0.8153], ["Zr", "4i", 0.1817, 0, 0.9132], ["Zr", "4i", 0.4531, 0, 0.2608]], "relaxed_in": "r²SCAN", "starting_structure": "a calculated one from the Alexandria database"}, "values": {"mean_charges_e": {"Sc": 1.18, "Hf": -0.44, "Zr": -0.04}, "charges_of_unlike_sites_e": {"Hf1": -0.41, "Hf2": -0.53, "Hf3": -0.36, "Zr1": 0.23, "Zr2": -0.3}, "mean_basin_volumes_Å3": {"Sc": 13.6, "Hf": 26.0, "Zr": 24.0}}, "ground_state": {"method": "r²SCAN", "program": "our DFT code", "energy_above_hull_meV_per_atom": 102, "magnetic_order": "none"}, "run_times": {"this_property": ["Our DFT code, r²SCAN single point with Bader charges (11 atoms, 392 k-points): 38 s on 16 vCPUs (Intel Xeon)."]}}